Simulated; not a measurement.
{"formula": "Sb2SeS2", "space_group": "R-3m", "property": "surface energy and band edges", "of": {"face": "(1 0 -1 1)", "termination": "S, with Sb at 1.30 Å and Se at 2.66 Å beneath it as cut"}, "method": {"name": "r²SCAN+rVV10 on a slab", "program": "dft"}, "notes": ["The cut isn't flat, but goes round some atoms.", "The cut breaks 5.3 Sb–S (2.67 Å) and 5.3 Sb–Se (2.98 Å) bonds per nm², for the two new faces together.", "The slab is bare and stoichiometric. A learned potential (PET-OMat) chose its cut and starting positions, from which r²SCAN+rVV10 relaxed it, with its middle held.", "The values leave out spin–orbit coupling.", "The remaining notes are on the crystal's structure and ground state.", "Without spin–orbit coupling, a narrow gap in r²SCAN+rVV10 of a compound of Sb, Te, Hg or Tl can be too wide as well as too narrow.", "With spin–orbit coupling a gap in r²SCAN+rVV10 is usually too narrow, so it needn't be nearer the real one than the gap without."], "caution": "Some of these results are doubtful; see the notes after them.", "values": {"surface_energy_J_per_m2": null, "ionisation_energy_eV": null, "electron_affinity_eV": null}, "structure": {"cell": {"a": 3.938, "c": 28.288}, "sites": [["Sb", "6c", 0, 0, 0.4013], ["Se", "3a", 0, 0, 0], ["S", "6c", 0, 0, 0.2158]], "relaxed_in": "r²SCAN+rVV10", "starting_structure": "a calculated one from the Open Quantum Materials Database", "slab": {"atoms": 35, "thickness_A": 23.7, "surface_cell": {"a": 3.94, "b": 9.7, "gamma": 101.7}}}, "ground_state": {"method": "r²SCAN+rVV10", "program": "dft", "energy_above_hull_meV_per_atom": 76, "magnetic_order": "none"}, "notes_on_the_results": {"notes": ["More than 3.5 Å below the face, neighbouring atoms move 0.5 Å against each other as the slab relaxes, so it may no longer be a piece of this crystal. So its figures are unreliable, and none is given as a value."], "on_the_method": {"known_error": "None applies, since it gives no value."}}, "run_times": {"this_property": ["The learned potential PET-OMat, first guess at the structure, which DFT may not use (5 atoms): 10 s on 4 vCPUs (AMD EPYC).", "The learned potential PET-OMat, screening and relaxations of candidate slabs, 3 runs (at most 128 atoms): from 55 s (1 face) to 2.2 min (14 faces) on 16 vCPUs (AMD EPYC), summing to 5.1 min.", "r²SCAN+rVV10 relaxation in a fixed cell (10 atoms, 36 k-points, cell with vacuum, 5 steps): 12 s on 4 vCPUs (AMD EPYC).", "r²SCAN+rVV10 relaxation in a fixed cell, 6 runs (cell with vacuum): from 8 s (15 atoms, 36 k-points, 2 steps) to 56 s (25 atoms, 18 k-points, 10 steps) on 16 vCPUs (AMD EPYC), summing to 4.0 min.", "r²SCAN+rVV10 single point, 7 runs: from 7 s (10 atoms, 25 k-points, cell with vacuum) to 23 s (25 atoms, 10 k-points, cell with vacuum) on 4 vCPUs (AMD EPYC), summing to 97 s.", "r²SCAN+rVV10 single point, 5 runs (24 k-points, cell with vacuum): from 15 s (25 atoms) to 27 s (35 atoms) on 16 vCPUs (AMD EPYC), summing to 1.7 min.", "r²SCAN+rVV10 single point with band energies, 3 runs (cell with vacuum): from 8 s (15 atoms, 64 k-points, bands at 16 k-points) to 57 s (35 atoms, 24 k-points, bands at 24 k-points) on 16 vCPUs (AMD EPYC), summing to 1.7 min.", "r²SCAN+rVV10 single point with band energies, 2 runs (5 atoms, bands at 1 k-point): 4 s (121 k-points) and 5 s (169 k-points) on 4 vCPUs (AMD EPYC).", "HSE06 single point with band energies (5 atoms, 121 k-points, bands at 5 k-points): 15 s on 16 vCPUs (AMD EPYC).", "HSE06 single point, 2 runs (cell with vacuum): 24 s (10 atoms, 25 k-points) and 56 s (25 atoms, 10 k-points) on 16 vCPUs (AMD EPYC).", "Together these used 3.9 vCPU-hours.", "These runs were for 4 cuts of its faces together."]}}